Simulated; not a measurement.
{"formula": "Cs2PtBr6", "space_group": "Fm-3m", "property": "Seebeck coefficient against doping and temperature", "of": {"carriers": "holes"}, "method": {"name": "Boltzmann equation at a constant relaxation time, on HSE06's bands with spin–orbit coupling", "program": "The DFT code and BoltzTraP2 26.3.1", "known_error": "In our only tests with gaps over 1 eV in r²SCAN, on three oxides and TiCoSb, whose gaps reach 2.2 eV, it fell short of all 14 measured coefficients, typically by a third. Our tests had bands that were fitted to HSE06's levels at fewer k-points."}, "notes": ["Each mass is that of one parabolic band with as many holes and the same conductivity or Seebeck coefficient.", "While one sign of carrier conducts, the coefficient depends on how the relaxation time changes with energy, and not on its length. The second set of values has scattering in proportion to the density of states, which in doped crystals missed measurements by more, nearly always falling short, and sometimes had the wrong sign.", "Doping only moves the Fermi level in the static crystal's bands, which is crude at 10²¹ per cm³. Phonon drag and polarons are left out, and whether the crystal can be so doped or so heated isn't calculated.", "The remaining notes are on the crystal's structure and ground state.", "In our tests on compounds of Rh, Ir, Pd, Pt or Au with oxygen or a halogen, the gap in r²SCAN+rVV10 was typically 30 to 50% narrower than HSE06's, which may itself be too wide."], "caution": "Some of these results are doubtful; see the notes after them.", "structure": {"cell": {"a": 10.586}, "sites": [["Cs", "8c", 0.25, 0.25, 0.25], ["Pt", "4a", 0, 0, 0], ["Br", "24e", 0.2353, 0, 0]], "relaxed_in": "r²SCAN+rVV10", "starting_structure": "a calculated one from the Materials Project"}, "values": {"net_doping_per_cm3": [1e+18, 1e+19, 1e+20, 1e+21], "seebeck_coefficient_microvolt_per_K": {"300 K": [639, 442, 255, 118], "600 K": [766, 568, 372, 191], "900 K": [819, 621, 423, 230]}, "seebeck_coefficient_with_scattering_by_density_of_states_microvolt_per_K": {"300 K": [552, 355, 166, 30], "600 K": [673, 475, 280, 112], "900 K": [750, 552, 355, 172]}, "conductivity_over_relaxation_time_1e18_per_ohm_m_s": {"300 K": [0.016, 0.16, 1.5, 12], "600 K": [0.01, 0.1, 1.0, 8.9], "900 K": [0.0076, 0.076, 0.75, 6.9]}, "fermi_level_below_the_valence_band_top_eV": {"300 K": [-0.12, -0.06, 0.0, 0.09], "600 K": [-0.33, -0.21, -0.09, 0.05], "900 K": [-0.56, -0.38, -0.2, -0.01]}, "conductivity_mass_in_electron_masses": {"300 K": [1.8, 1.8, 1.9, 2.4], "600 K": [2.7, 2.7, 2.8, 3.2], "900 K": [3.7, 3.7, 3.7, 4.1]}, "seebeck_mass_in_electron_masses": {"300 K": [3.1, 3.1, 3.3, 4.4], "600 K": [4.1, 4.1, 4.2, 4.4], "900 K": [4.2, 4.2, 4.2, 4.1]}, "highest_power_factor_over_relaxation_time_1e10_W_per_m_K2_s": {"300 K": 16, "600 K": 32, "900 K": 37}, "doping_at_that_power_factor_per_cm3": {"300 K": 1e+21, "600 K": 1e+21, "900 K": 1e+21}, "seebeck_coefficient_at_that_power_factor_microvolt_per_K": {"300 K": 118, "600 K": 191, "900 K": 230}, "gap_of_these_bands_eV": 2.2}, "ground_state": {"method": "r²SCAN+rVV10", "program": "dft", "energy_above_hull_meV_per_atom": 0, "magnetic_order": "none"}, "notes_on_the_results": {"notes": ["HSE06's levels were calculated at every k-point. A rough fit to them, from r²SCAN's bands, served only to choose the first of those k-points.", "The bands have a gap of 2.20 eV, against a gap of 1.43 eV in r²SCAN with spin–orbit coupling.", "Within 0.3 eV of their top, the valence bands have maxima at Γ (one valley, shared by 2 bands) and at Γ (one valley, shared by 2 bands, 0.11 eV lower).", "The sums count the calculated bands' states within 1.2 eV of the band edges, with BoltzTraP2's limit on the Fermi function's argument (fd._FD_XMAX) set to 60. For the second set, our script finds the mean squared velocity at each energy in bins of 0.005 meV, on up to eight randomly shifted k-meshes.", "BoltzTraP2 interpolated the bands from 51 k-points that symmetry leaves distinct, and misses further points near the edges by about 1 meV. As a check, the sums were repeated with those further points in the interpolation, with other random shifts. That changes the given tables of Seebeck coefficients and conductivities by 2% or less, with a coefficient's size taken as at least 86 μV/K and at most 500.", "The highest power factor is sought among the dopings of 10¹⁷ to 10²¹ per cm³ that give the coefficient the carriers' own sign, and leave the Fermi level within 0.5 eV of the gap. At 300, 600 and 900 K it is still rising at one of those limits."]}, "run_times": {"this_property": ["r²SCAN single point, 2 runs (9 atoms): 6 s (3×3×3 k-mesh) and 8 s (5×5×5 k-mesh) on 4 vCPUs (AMD EPYC).", "r²SCAN single point with band energies, 2 runs (9 atoms, 3×3×3 k-mesh): 7 s (bands at 5 k-points) and 8 s (bands at 21 k-points) on 4 vCPUs (AMD EPYC).", "r²SCAN+SOC single point with band energies, 4 runs (9 atoms, 3×3×3 k-mesh): from 11 s (bands at 3 k-points) to 15 s (bands at 4 k-points) on 4 vCPUs (Intel Xeon), summing to 52 s.", "r²SCAN+SOC single point with band energies, 2 runs (9 atoms, 3×3×3 k-mesh): 13 s (bands at 53 k-points) and 13 s (bands at 16 k-points) on 16 vCPUs (Intel Xeon).", "Gaussian-process model of a hybrid's correction to the bands, 4 runs: 1 to 4 s each on 4 vCPUs, summing to 10 s.", "HSE06+SOC single point with band energies, 3 runs (9 atoms, 16 k-points, light settings): from 56 s (bands at 11 k-points) to 2.2 min (bands at 25 k-points) on 16 vCPUs (Intel Xeon), summing to 4.9 min.", "HSE06+SOC single point with band energies (9 atoms, 16 k-points, bands at 90 k-points, light settings): 18 min on 16 vCPUs (Intel Xeon).", "BoltzTraP2, band interpolation and Boltzmann transport, 2 runs (9 atoms, 14 bands): 19 s (83 irreducible k-points) and 27 s (51 irreducible k-points) on 4 vCPUs (AMD EPYC).", "BoltzTraP2, band interpolation and search for valleys (9 atoms, 14 bands, 51 irreducible k-points): 4 s on 4 vCPUs (AMD EPYC).", "Together these used 6.5 vCPU-hours."]}}